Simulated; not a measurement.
{"material": "amorphous B₇₃H₂₇ at 2.136 g/cm³", "nominal_atomic_percent": {"B": 73.0, "H": 27.0}, "how_its_cells_were_made": "Learned potentials (NEPs) cooled 6 melts of about 122 atoms (starting temperature 2100 to 2300 K) at 4.6 to 20 K/ps, at the stated density. Of several coolings of each, the amorphous one of lowest energy was annealed by the learned potential PET-MAD. The amorphous ones were 6 from NEP89. VASP, in r²SCAN+rVV10 without spin, then relaxed each glass's atoms at 0 K. Springs hindered gas molecules from forming while it was hot. The density is an input. So fast a quench leaves far more dangling bonds than a real film has, and the composition may really crystallise or unmix.", "caution": "Some of these results are doubtful; see the notes after them.", "cells": 5, "density": {"method": "It's an input.", "g_per_cm3": 2.14}, "pressure": {"method": "The static pressure at that density, in r²SCAN+rVV10 by our DFT code.", "known_error": "It was within 1.5 GPa of VASP's in 19 films. It depends on the quench, and isn't a prediction of a deposited film's stress.", "caution": "Some of these results are doubtful; see the notes after them.", "gpa": 13.8, "notes_on_the_results": {"caution": ["At this density the quenched network is strongly compressed, so the values below aren't those of a film that is free of stress."]}}, "thermal_conductivity": {"method": "Calculated by the harmonic theory of Allen and Feldman, in r²SCAN+rVV10 without spin, by our plane-wave PAW DFT code. That relaxed each cell's atoms again at its volume, to 0.003 eV/Å, and found its force constants by perturbation theory, at 500 eV and the k-point (¼, ¼, ¼). They were interpolated to 4×4×4 wavevectors, with the long-ranged forces of the Born charges. Those forces are left out in cells 1, 2, 3 and 5, and the levels there are smeared by 0.05 eV. A mode's diffusivity sums its couplings to the others by the heat flux, and we gave that sum's delta function a Gaussian's standard deviation of 2.1 meV, which is four spacings of the lower half of the modes. The modes have Bose–Einstein statistics, and the structure is frozen at every temperature. Anharmonicity, the long free paths of sound waves, any electrons' heat and a film's interfaces are left out.", "known_error": "It failed its check, and can read far too low. For 17 films of silicon nitride, silicon and carbon at room temperature, it gave a median 0.7 of the measured value, and 0.4 to 1.0 for eight in ten. It told them apart no better than one constant does. Hydrogenated silicon came out at a third of the measured value, and a bulk diamond-like carbon at under a tenth. Three carbon films read 0.8 to 1.5 at room temperature, and 0.4 to 0.9 at 100 K.", "numerical_tests": "In tests on ten networks' cells, more k-points moved the value at 300 K by 1% or less, and the Born charges' forces by up to 3%. Twice the atoms raised silicon's by 11%. VASP's force constants, with our own sum, agreed within about 1% in one cell.", "cautions": ["Some of these results are doubtful; see the notes after them."], "at_300_k_w_per_m_k": 1.11, "its_standard_error_over_the_cells": 0.02, "by_cell_at_300_k_w_per_m_k": {"1": 1.07, "2": 1.12, "3": 1.16, "4": 1.09, "5": 1.1}, "thermal_diffusivity_at_300_k_mm2_per_s": 0.43, "by_temperature_w_per_m_k": {"100 K": 0.378, "150 K": 0.602, "200 K": 0.8, "250 K": 0.968, "300 K": 1.11, "400 K": 1.31, "500 K": 1.43, "600 K": 1.51}, "notes_on_the_results": {"cautions": ["In every cell, halving or doubling the Gaussian changes the value at 300 K by 11 to 14%.", "In every cell, halving or doubling the Gaussian changes the value at 100 K by 32 to 38%.", "Cell 2: Its response to a field was very uneven, or off by over 10% by the program's estimate, so it was run again without the field.", "Cell 3: Its response to a field was very uneven, or off by over 10% by the program's estimate, so it was run again without the field.", "Cell 4: It had an imaginary mode of 24.3 cm⁻¹ at Γ, and was pushed along that and relaxed again."]}}, "minimum_thermal_conductivity": {"method": "Cahill and Pohl's formula, for comparison, with the speeds of sound from Voigt's averages of VASP's r²SCAN+rVV10 elastic constants. For those a learned potential proposed how the ions follow a strain.", "known_error": "For 17 films, the value at 300 K was a median 0.75 of the measured one, and 0.55 to 1.5 for eight in ten. It told them apart no better than one constant does.", "longitudinal_and_transverse_speeds_km_per_s": [11.7, 6.83], "at_300_k_w_per_m_k": 2.0, "at_high_temperature_w_per_m_k": 4.1}, "thermodynamics": {"method": "Our harmonic sums over the same r²SCAN+rVV10 modes of our DFT code, at constant volume.", "known_error": "They weren't checked against measurements. They leave out anharmonicity, expansion, the glass transition and the configurational entropy.", "heat_capacity_j_per_g_k": {"100 K": 0.16, "150 K": 0.381, "200 K": 0.655, "250 K": 0.94, "300 K": 1.21, "400 K": 1.64, "500 K": 1.94, "600 K": 2.16}, "vibrational_entropy_at_300_k_j_per_k_and_mole_of_atoms": 5.59, "zero_point_energy_mev_per_atom": 167.0}, "vibrations": {"method": "Our sums over the same harmonic r²SCAN+rVV10 modes and Allen–Feldman diffusivities of our DFT code, with the cells pooled. A participation ratio is 1 where all atoms share a mode's energy equally.", "known_error": "They weren't checked against measurements. In four cells of various glasses, VASP's wavenumbers agreed within about 5 cm⁻¹ (root mean square). So small a cell describes the lowest band poorly, and overstates a localised mode's participation ratio.", "columns": ["per cent of the modes", "their mean diffusivity in mm²/s", "per cent of the conductivity at 300 K", "their mean participation ratio at Γ", "per cent of the infrared intensity at Γ, by the Born charges of cell 4"], "by_wavenumber_per_cm": {"0 to 200": [2.4, 2.078, 27.9, 0.31, 1.7], "200 to 400": [11.0, 0.599, 32.8, 0.38, 4.9], "400 to 600": [16.9, 0.302, 19.0, 0.38, 9.7], "600 to 800": [21.6, 0.234, 12.8, 0.41, 13.6], "800 to 1000": [23.9, 0.174, 6.4, 0.35, 14.6], "1000 to 1200": [13.0, 0.074, 0.9, 0.17, 8.4], "1200 to 1400": [1.2, 0.01, 0.0, 0.03, 1.3], "1400 to 1600": [0.4, 0.0, 0.0, 0.01, 0.5], "1600 to 1800": [0.4, 0.0, 0.0, 0.01, 0.4], "1800 to 2000": [0.5, 0.0, 0.0, 0.01, 0.8], "2000 to 2200": [0.9, 0.002, 0.0, 0.01, 1.7], "2200 to 2400": [0.2, 0.05, 0.0, 0.01, 29.6], "2400 to 2600": [0.2, 0.0, 0.0, 0.01, 0.0], "2600 to 2800": [5.6, 0.003, 0.0, 0.01, 9.8], "2800 to 3000": [1.8, 0.002, 0.0, 0.01, 2.9]}}, "notes_on_the_results": {"caution": ["Some or all of this glass's cells have partly unmixed, into domains about as wide as a cell. So the values can depend on the cell's size, and needn't be a uniform glass's."], "remarks": ["At this density 1 of the 6 melts ended with a large hole, or with no network that runs through the cell in all three directions, and is left out."]}, "run_times": ["r²SCAN+rVV10 relaxation, perturbation theory and Allen–Feldman sums in our DFT code, 4 runs (122 atoms): 313 to 347 s each on 16 vCPUs (AMD EPYC).", "r²SCAN+rVV10 relaxation, perturbation theory with a field and Allen–Feldman sums in our DFT code, 3 runs (122 atoms): 337 to 714 s each on 16 vCPUs (AMD EPYC)."]}